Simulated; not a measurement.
{"formula": "Ca3(BO3)2", "space_group": "R-3c", "property": "elastic stiffness", "method": {"name": "r²SCAN, from the stresses under strains of about 1% with the atoms relaxed, at 0 K", "program": "dft", "known_error": "In our tests of r²SCAN on semiconductors and insulators without moments, the bulk modulus was typically 6% from the measured one (167 crystals), and the shear modulus 4%, mostly too high (57)."}, "notes": ["The constants are the independent ones, in Voigt's notation, with x along a and y in the plane of a and b.", "The first three moduli are a polycrystal's, as Hill's means of Reuss's and Voigt's bounds, and they give the sound speeds and the Debye temperature. The hydrostatic bulk modulus is a single crystal's, in the limit of zero pressure. The minimum conductivity is Cahill's estimate of what vibrations alone would carry in the same solid fully disordered, at high temperature, and isn't the crystal's.", "An elastically stable crystal can still have unstable vibrations.", "The remaining notes are on the crystal's structure and ground state.", "The gap in r²SCAN is typically 20 to 30% too narrow, by our tests."], "caution": "The crystal's structure or ground state is in some doubt; see the notes after the results.", "structure": {"cell": {"a": 8.624, "c": 11.775}, "sites": [["Ca", "18e", 0.3586, 0, 0.25], ["B", "12c", 0, 0, 0.1175], ["O", "36f", 0.0131, 0.1663, 0.3849]], "relaxed_in": "r²SCAN", "starting_structure": "a measured one from the Crystallography Open Database"}, "values": {"bulk_modulus_GPa": 97.1, "shear_modulus_GPa": 38.7, "young_modulus_GPa": 102, "poisson_ratio": 0.32, "elastically_stable": true, "elastic_constants_GPa": {"C11": 228, "C12": 126, "C13": 42.2, "C33": 105, "C44": 24.1, "C14": 7.3}, "density_g_per_cm3": 3.12, "hydrostatic_bulk_modulus_GPa": 85.2, "bulk_modulus_bounds_GPa": [85.2, 109], "shear_modulus_bounds_GPa": [34.0, 43.3], "universal_anisotropy_index": 1.6, "bulk_over_shear_modulus": 2.51, "young_moduli_along_x_y_z_GPa": [150, 150, 95.3], "linear_compressibilities_along_x_y_z_per_TPa": [1.87, 1.87, 7.99], "longitudinal_sound_speed_km_per_s": 6.9, "transverse_sound_speed_km_per_s": 3.52, "mean_sound_speed_km_per_s": 3.94, "debye_temperature_K": 520, "minimum_lattice_thermal_conductivity_W_per_m_K": 1.5}, "measured": ["Measured: density 3.1 g/cm³ (takedaite, measured specific gravity).", "Measured: density 3.11 g/cm³ (takedaite, calculated from cell, X-ray).", "Measured: density 3.096 g/cm³ (calculated from X-ray cell)."], "ground_state": {"method": "r²SCAN", "program": "dft", "energy_above_hull_meV_per_atom": 0, "magnetic_order": "none"}, "notes_on_the_results": {"notes": ["The remaining notes are on the crystal's structure and ground state.", "Learned potentials relaxed some other structures of this formula and put them higher, and DFT didn't calculate them, so one may still be lower."]}, "run_times": {"this_property": ["r²SCAN relaxation in a fixed cell for the elastic constants, 5 runs (22 atoms, 108 k-points): from 17 s (5 steps) to 47 s (8 steps) on 16 vCPUs, summing to 2.8 min."]}}